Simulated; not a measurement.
{"title": "Selective deposition: the packing of a layer of MeSH [methanethiol] on bare Ru(0001)", "series": [{"series": "Selective deposition: a layer of MeSH [methanethiol] on each surface", "what_changes": "the surface"}, {"series": "Selective deposition: a layer of each inhibitor on bare Ru(0001)", "what_changes": "the inhibitor"}], "layer": "a layer of CH₃S from MeSH, held by S–Ru bonds", "equation": "MeSH → CH₃S* + ½ H₂", "notation": "A star marks what is bound to the surface.", "method": {"slab": "The slab was cut from the bulk crystal, with 4 atomic layers. The lowest 2 are held at the bulk's places. Its pattern was then repeated in a wider cell. For this record DFT relaxed all but the 50 held atoms of the slab's 100 (Ru₁₀₀), in a periodic cell of 13.49 by 13.49 Å at 120° (1.57 nm²) that is 22.5 Å high.", "dft": "Plane-wave PAW DFT, with a cutoff of 510 eV (around which the plane waves fade out), a 2×2 mesh of k-points shifted from Γ by 0.5 and 0.5 of a step, Gaussian smearing of 0.2 eV and a dipole correction. Each gas is one molecule in a box, at the same cutoff. Structures were converged on r²SCAN+rVV10's own forces, nearly always to 0.04 eV/Å, and to 0.1 unless a doubt says otherwise, by our optimiser, in which a learned potential only chooses the next point. Each energy is then a single point with a search for lower electronic states, magnetic ones included. The values in optB88-vdW, rev-vdW-DF2 and RPBE are such single points on r²SCAN+rVV10's structures, and not those methods' own minima or saddles. RPBE has no dispersion term, so can put a state that dispersion binds, as it does a large adsorbed molecule, far too high.", "form": "Its form is the product of a first reaction on the clean face: scission of its S–H bond. Our rule on r²SCAN+rVV10's rates picked it as the likeliest to last, of the forms that were calculated. The hydrogen that it leaves on the face is taken to go as H₂, with no barrier calculated. The fragment may well go on to lose more, which this layer leaves out.", "search": "Molecules were added one at a time, from 1077 starts in all, which the potential PET-MAD (PET-MAD-S 1.6, learned from r²SCAN without spin), with D3(BJ) added, relaxed and ranked. The molecules could change their sites, and evenly spaced starts were tried too. The best were also annealed from 450 K with a second learned potential. At each listed coverage DFT took a few steps from the best few of each search, and relaxed the lowest. A lower packing may exist.", "lower_forms": "In r²SCAN+rVV10, a start from the packing of an inhibitor with other tails found the cell with 9 molecules 0.10 eV lower and the cell with 11 molecules 0.19 eV lower. DFT relaxed each such form, in which molecules or protons have moved, and perhaps some of the face's own atoms and bonds. The energies below are the lowest forms', but the structures, their other properties and the run times are the first search's."}, "known_errors": ["This method's transition states missed our check against measurements: r²SCAN+rVV10 put 18 of 19, mostly of small molecules on silicon and metals, lower against the gas than experiments do, and was off by 0.38 eV on average (76% of their mean size, or 3.7 decades in a rate at 250 °C), and rev-vdW-DF2 by 0.30 eV (59%). A second check judged r²SCAN+rVV10's mean errors by pass marks that we fixed beforehand. Its measurements are mostly of small molecules, and its desorptions mostly of weakly bound ones, near 200 K. The 55 free-energy barriers to desorption from metals were 22% off, mostly too high, which passes, but is no better than guessing one value for all (rev-vdW-DF2 was 30% off, mostly too low, and misses). Without Au and Ag r²SCAN+rVV10's error is 32%, which would miss. The 31 on bare oxides and graphite were 18% off, which passes (rev-vdW-DF2 was 29% off, and misses). The 20 prefactors of desorption were 1.5 decades off, mostly too high, which only just passes, but is no better than guessing one value for all. The 16 free-energy barriers to a first reaction on metals were 26% off, mostly too low, which misses (rev-vdW-DF2 was 26% off, mostly too low, and misses). The 14 free-energy barriers to a layer's decomposition on metals were 51% off, mostly too high, which misses, and is no better than guessing one value for all (rev-vdW-DF2 was 50% off, and misses). The worst was four times too high, in a perfect layer that left its fragments no free site, and 3 more layers gave no value. The 10 chances that a precursor reacts at a collision were 4.2 decades off, too high in 8, which misses, and is no better than guessing one value for all (rev-vdW-DF2 was 4.0 decades off, too high in 8, and misses). About half of those references are our estimates from the dose that saturates a face, whereas the calculation is for its best site. The 12 chances that H₂ or CH₄ reacts at a collision with a metal were 1.6 decades off, too high in 12, which passes (rev-vdW-DF2 was 1.0 decades off, too high in 10, and passes). The 43 full layers' densities were 27% off, which misses. On metals the outcome was right for 42 of 43 molecules that react on heating, and 18 of 27 that leave whole, which misses. Another 5 of its slowest cases hadn't ended. No rate was checked for a precursor of Mo, Ru or Hf, on a native oxide, or for any precursor on a layer.", "Of 30 random early layers that were searched again, twice as hard and from another seed, 28 (nine on conductors) were compared in r²SCAN+rVV10, as the other two had since been given another form. The full layer's count changed in 10 (36%), by one molecule in seven and by two in three, so its density is rough. At the same coverage the mean energy of adding moved by 0.05 eV on average (4% of its mean size), either way. The first molecule's moved by over 0.1 eV in five, and by 0.69 eV (32%) at most.", "Every molecule takes one form, that of the first on the clean face, and counts only if it lies about as close to the face as that. Later reactions, such as further bonds to the face or cross-links, are left out, as are the barriers to adding each molecule. The cell holds a whole number of molecules, so the density comes in steps of 0.63 per nm². A real layer has disorder and gaps that so small a cell can't show.", "Energies are electronic ones, extrapolated to no smearing, with no zero-point, thermal or entropy terms and no spin–orbit coupling. They hold for this slab and coverage, and the slab's size wasn't varied for this case.", "These are calculated steps on ideal slabs, and no forecast of whether or where a film grows, even where the methods agree. A rule that we built on such steps called 22 of 50 published cases of selective deposition rightly (44%), where always saying “no selectivity” gets 25."], "coverages": {"about": "An energy of adding is the equation's, for each molecule that was added since the row before, and is negative where that is favourable. Heights are those of each molecule's top atom above the clean face's four highest heavy atoms. The hidden share and the widest opening (a circle's diameter) are of the molecules' van der Waals spheres, seen from straight above. The spacing is the mean distance to the nearest molecule's foot. Charges are Bader's, for each molecule's largest fragment. All but the energies are r²SCAN+rVV10's.", "in_order": [{"molecules": 0, "per_nm2": 0.0, "dipole_e_Å": 0.04, "work_function_eV": 5.14}, {"molecules": 1, "per_nm2": 0.6, "energy_of_adding_eV": {"r²SCAN+rVV10": -2.59, "rev-vdW-DF2": -2.38, "optB88-vdW": -2.28, "RPBE": -1.64}, "bonds_to_the_face": {"S–Ru": {"for_each_molecule": 3.0, "mean_Å": 2.29}}, "heights_Å": [3.8], "spacing_Å": 13.5, "hidden_share": 0.08, "widest_opening_Å": 11.7, "charge_e": -0.25, "dipole_e_Å": 0.51, "work_function_eV": 4.6}, {"molecules": 2, "per_nm2": 1.3, "bonds_to_the_face": {"S–Ru": {"for_each_molecule": 3.0, "mean_Å": 2.29}}, "heights_Å": [3.8, 3.8], "spacing_Å": 4.7, "hidden_share": 0.16, "widest_opening_Å": 10.2, "charge_e": -0.27, "dipole_e_Å": 0.9, "work_function_eV": 4.14}, {"molecules": 4, "per_nm2": 2.5, "bonds_to_the_face": {"S–Ru": {"for_each_molecule": 3.0, "mean_Å": 2.29}}, "heights_Å": [3.8, 3.8, 3.9, 3.9], "spacing_Å": 4.7, "hidden_share": 0.33, "widest_opening_Å": 5.9, "charge_e": -0.31, "dipole_e_Å": 1.54, "work_function_eV": 3.4}, {"molecules": 5, "per_nm2": 3.2, "bonds_to_the_face": {"S–Ru": {"for_each_molecule": 3.0, "mean_Å": 2.3}}, "heights_Å": [3.9, 3.9, 3.9, 3.9, 3.9], "spacing_Å": 4.7, "hidden_share": 0.41, "widest_opening_Å": 5.7, "charge_e": -0.33, "dipole_e_Å": 1.73, "work_function_eV": 3.16}, {"molecules": 7, "per_nm2": 4.4, "bonds_to_the_face": {"S–Ru": {"for_each_molecule": 3.0, "mean_Å": 2.3}}, "heights_Å": [3.9, 3.9, 3.9, 3.9, 3.9, 3.9, 3.9], "spacing_Å": 4.7, "hidden_share": 0.57, "widest_opening_Å": 2.9, "charge_e": -0.36, "dipole_e_Å": 2.1, "work_function_eV": 2.72}, {"molecules": 8, "per_nm2": 5.1, "bonds_to_the_face": {"S–Ru": {"for_each_molecule": 2.8, "mean_Å": 2.32}}, "heights_Å": [3.8, 3.9, 4.0, 4.0, 4.0, 4.0, 4.0, 4.3], "spacing_Å": 4.0, "hidden_share": 0.71, "widest_opening_Å": 2.2, "charge_e": -0.35, "dipole_e_Å": 1.95, "work_function_eV": 2.89}, {"molecules": 9, "per_nm2": 5.7, "bonds_to_the_face": {"S–Ru": {"for_each_molecule": 2.6, "mean_Å": 2.33}}, "heights_Å": [3.9, 3.9, 3.9, 3.9, 4.0, 4.0, 4.0, 4.0, 4.2], "spacing_Å": 3.5, "hidden_share": 0.82, "widest_opening_Å": 1.8, "charge_e": -0.34, "dipole_e_Å": 1.88, "work_function_eV": 2.98}, {"molecules": 10, "per_nm2": 6.3, "is": "the full layer", "bonds_to_the_face": {"S–Ru": {"for_each_molecule": 3.0, "mean_Å": 2.44}}, "heights_Å": [4.0, 4.0, 4.0, 4.0, 4.0, 4.1, 4.1, 4.1, 4.1, 4.1], "spacing_Å": 3.5, "hidden_share": 0.89, "widest_opening_Å": 1.0, "charge_e": -0.34, "dipole_e_Å": 1.81, "work_function_eV": 3.05}, {"molecules": 11, "per_nm2": 7.0, "is": "one more than the full layer", "bonds_to_the_face": {"S–Ru": {"for_each_molecule": 2.6, "mean_Å": 2.36}}, "heights_Å": [3.9, 4.0, 4.0, 4.0, 4.0, 4.1, 4.1, 4.2, 4.2, 4.2, 4.2], "spacing_Å": 3.4, "hidden_share": 0.93, "widest_opening_Å": 1.1, "charge_e": -0.33, "dipole_e_Å": 1.88, "work_function_eV": 2.96}]}, "full_layer": {"criterion": "By our own criterion the layer is full once further molecules would each gain over 1.8 eV less than the first, on average. That is, roughly and within bounds of our own, how much more weakly a molecule could bind and still be taken up and stay at 200 °C.", "molecules": 10, "per_nm2": 6.3, "count_by_each_method_among_the_listed_coverages": {"r²SCAN+rVV10": 10, "rev-vdW-DF2": 10, "optB88-vdW": 11, "RPBE": 10}}, "values": [{"quantity": "the energy of adding the first molecule", "eV": {"r²SCAN+rVV10": -2.59, "rev-vdW-DF2": -2.38, "optB88-vdW": -2.28, "RPBE": -1.64}, "agreement": "The slab's 3 methods with dispersion agree on the sign, and span 0.31 eV, or 12% of r²SCAN+rVV10's value. RPBE, without dispersion, has the same sign as r²SCAN+rVV10."}, {"quantity": "the mean energy of adding a molecule, up to the full layer", "eV": {"r²SCAN+rVV10": -2.1, "rev-vdW-DF2": -1.93, "optB88-vdW": -1.88, "RPBE": -1.02}, "agreement": "The slab's 3 methods with dispersion agree on the sign, and span 0.22 eV, or 10% of r²SCAN+rVV10's value. RPBE, without dispersion, has the same sign as r²SCAN+rVV10."}], "notes": ["On a 3×3 mesh of k-points, r²SCAN+rVV10 moves the first molecule's energy by +0.03 eV (1%).", "On a 3×3 mesh of k-points, r²SCAN+rVV10 moves the full layer's mean energy by +0.01 eV (0%)."], "structure": {"about": "The full layer as r²SCAN+rVV10 relaxed it, in Å, without the hydrogens on carbon. The vacuum lies along +z.", "cell_in_the_plane": [[13.49, 0.0], [-6.74, 11.68]], "molecules": ["C 6.76 3.55 15.61; S 5.75 4.38 14.31", "C 3.38 11.13 15.75; S 2.79 10.97 14.02", "C 10.12 4.12 15.75; S 9.53 3.96 14.02", "C 6.76 8.21 15.61; S 5.75 9.05 14.31", "C 0.01 1.21 15.61; S -0.99 2.05 14.31", "C -3.37 8.78 15.75; S -3.96 8.63 14.02", "C 3.37 1.78 15.75; S 2.78 1.63 14.02", "C 0.01 5.89 15.61; S -0.99 6.72 14.31", "C 6.76 -1.11 15.61; S 5.75 -0.28 14.31", "C 3.37 6.45 15.75; S 2.78 6.30 14.02"], "atoms_of_the_face_that_they_are_bonded_to": "Ru 12.16 0.82 12.33; Ru 9.43 0.78 12.29; Ru 6.71 0.76 12.35; Ru 4.04 0.79 12.28; Ru 1.35 0.77 12.33; Ru 10.78 3.13 12.28; Ru 8.09 3.10 12.33; Ru 5.42 3.15 12.33; Ru 2.69 3.12 12.29; Ru -0.03 3.09 12.36; Ru 9.43 5.45 12.29; Ru 6.71 5.43 12.35; Ru 4.04 5.46 12.28; Ru 1.35 5.44 12.33; Ru -1.32 5.49 12.33; Ru 8.09 7.77 12.33; Ru 5.42 7.82 12.33; Ru 2.69 7.79 12.29; Ru -0.03 7.77 12.36; Ru -2.71 7.80 12.28; Ru 6.71 10.10 12.36; Ru 4.04 10.13 12.28; Ru 1.35 10.11 12.33; Ru -1.32 10.16 12.33; Ru -4.05 10.12 12.29"}, "run_times": ["search for a layer's packing with the learned potential PET-MAD and D3(BJ), 14 runs (105 to 170 atoms): 205 to 787 s each on 32 vCPUs (AMD EPYC, Intel Xeon).", "r²SCAN+rVV10 relaxation, with the learned potential PET-MAD choosing the steps, 3 runs (100 to 145 atoms): 48 to 487 s each on 16 vCPUs (AMD EPYC, Intel Xeon).", "r²SCAN+rVV10 single point, with a search for lower electronic states, 14 runs (100 to 165 atoms): 842 to 1,891 s each on 16 vCPUs (AMD EPYC, Intel Xeon).", "anneals by molecular dynamics, and relaxations with a learned potential, and not DFT, 11 runs (105 to 165 atoms): 54 to 234 s each on one shared H100.", "r²SCAN+rVV10 start of a relaxation, with the learned potential PET-MAD choosing the steps, 55 runs (105 to 165 atoms): 117 to 1,843 s each on 16 vCPUs (AMD EPYC, Intel Xeon).", "r²SCAN+rVV10 relaxation of a molecule in the DFT code, with the learned potential PET-MAD choosing the steps, 2 runs (2 to 6 atoms): 13 to 22 s each on 8 vCPUs (AMD EPYC).", "r²SCAN+rVV10 single point of a molecule in the DFT code, with a search for lower electronic states, 2 runs (2 to 6 atoms): 14 to 26 s each on 8 vCPUs (AMD EPYC).", "search for a layer's weakest molecule with the learned potential PET-MAD and D3(BJ) (150 atoms): 49 s on 16 vCPUs (Intel Xeon).", "rev-vdW-DF2 single point, with a search for lower electronic states, 11 runs (100 to 155 atoms): 397 to 2,226 s each on 16 vCPUs (AMD EPYC, Intel Xeon).", "optB88-vdW single point, with a search for lower electronic states, 11 runs (100 to 155 atoms): 458 to 875 s each on 16 vCPUs (AMD EPYC, Intel Xeon).", "RPBE single point, with a search for lower electronic states, 11 runs (100 to 155 atoms): 379 to 1,957 s each on 16 vCPUs (AMD EPYC, Intel Xeon).", "rev-vdW-DF2 single point of a molecule in the DFT code, with a search for lower electronic states, 2 runs (2 to 6 atoms): 14 to 19 s each on 8 vCPUs (AMD EPYC).", "optB88-vdW single point of a molecule in the DFT code, with a search for lower electronic states, 2 runs (2 to 6 atoms): 14 to 21 s each on 8 vCPUs (AMD EPYC).", "RPBE single point of a molecule in the DFT code, with a search for lower electronic states, 2 runs (2 to 6 atoms): 7 to 10 s each on 8 vCPUs (AMD EPYC).", "r²SCAN+rVV10 single point, with a search for lower electronic states, 3 runs (100 to 150 atoms): 641 to 1,208 s each on 32 vCPUs (AMD EPYC, Intel Xeon)."]}